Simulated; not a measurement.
{"material": "W(110) on InTaO₄(−111) (wolframite structure)", "family": "metal films on oxides and halides", "design": {"metal": "W(110)", "substrate": "InTaO4(-111)"}, "interface": "W(110) on InTaO₄(−111) (wolframite structure)", "metal_structure": "bcc", "model": "A clean film on a clean face, at 0 K. It is strained to a common cell with at least six of its atoms to a layer, and never to a smaller one or a multiple of that, even where the two lattices match, so it usually meets the face at many different sites. The work of adhesion is the work to part them, or twice the metal's surface energy if that is less. The contact angle follows from it by the Young–Dupré equation.", "method": "r²SCAN+rVV10 with PAW at 450 eV, in the DFT code. The learned potential PET-MAD searched for the face's reconstruction and the film's placing, and DFT relaxed the lowest that it found, with the ceramic's lower half held and the film's outer layers rigid. There is no dipole correction. Each material's crystal and surface energy, and an insulator's band edges, were calculated once beforehand, and aren't among this design's timed runs.", "check_against_measurements": {"summary": "The work of adhesion was compared with published wetting, mostly read at second hand (Harding 1970, Ogino 1973, Li 1992, Gladkikh 2015, and others). Nearly all is of liquid drops, whose works were divided by 0.78, the median ratio of the liquids' measured tensions to the calculated surface energies. On 46 pairs, changes were 0.73 J/m² off, against 0.84 for predicting none, but changes of substrate alone were no better than predicting none, and Fe, Co and Ni on silica came out about 1 J/m² too low. So the least change is supported only for a change of metal. A single contact angle, fitted to all pairs, does better, at 0.60. Pairs that reacted in the laboratory were left out, though some are allowed here, such as Ti on MgO. The angle was not scored, and the height and the barrier are unchecked. Three pairs that were found later, on Y₂O₃ and BaTiO₃, were missed by 0.4 to 0.6 J/m², and leave those figures nearly as they are. Only 16 of the listed crystals were compared, so the rest are unchecked, as are films of Sb, Bi and compounds.", "properties": {"work of adhesion": {"bar": "missed, with an error in a change of 0.73 J/m² where at most 0.45 was allowed, and 73% of signs right where 80% were needed", "least_change_taken_as_resolved": "0.8 J/m²"}}, "failed": {"a work of adhesion's change between two substrates": "an error in a change of 0.68 J/m², against a bar of 0.45 and 0.60 for predicting no change"}}, "warnings": ["There is no Hubbard U, and no spin unless the metal is a magnet, so electrons that pass to the oxide's cations are poorly described."], "work_of_adhesion_J_per_m2": 2.01, "work_to_part_J_per_m2": 2.01, "work_to_part_before_sides_relax_J_per_m2": 3.69, "work_to_part_by_PET_MAD_J_per_m2": 1.45, "given_back_as_sides_relax_J_per_m2": {"film": 0.28, "ceramic": 1.4}, "contact_angle_degrees": 119, "metal_surface_energy_J_per_m2": 3.91, "ceramic_surface_energy_mean_of_both_faces_J_per_m2": 1.31, "first_layer_above_highest_ceramic_atom_angstrom": 1.68, "first_layer_to_nearest_ceramic_atom": {"W–O": {"least_angstrom": 1.94, "mean_angstrom": 2.6, "film_atoms": 7, "film_atoms_near_the_least": 4, "near_means_within_angstrom": 0.35}, "W–Ta": {"least_angstrom": 2.91, "mean_angstrom": 3.63, "film_atoms": 7, "film_atoms_near_the_least": 2, "near_means_within_angstrom": 0.35}, "W–In": {"least_angstrom": 3.03, "mean_angstrom": 3.39, "film_atoms": 7, "film_atoms_near_the_least": 5, "near_means_within_angstrom": 0.35}}, "in_the_top_angstrom_of_a_cell_of_the_bare_face": "5 O, 1 In and 1 Ta", "area_angstrom2": 47.4, "film_principal_strains": [0.0206, -0.0608], "angle_as_laid_between_film_shortest_in_plane_bond_and_face_shortest_repeat_degrees": 21.0, "k_mesh": [4, 4, 1], "electron_barrier_with_HSE06_edges_eV": 1.92, "ceramic_HSE06_gap_on_its_mesh_eV": 5.46, "barrier_range_over_the_middle_atoms_eV": 1.05, "barrier_definition": "The bulk's HSE06 conduction edge, lined up on the electrostatic potential at the slab's middle atoms, less the slab's r²SCAN+rVV10 Fermi level. The range is the span of those atoms' line-ups. That span is between single sites of a thin, relaxed slab, and isn't the mean's error. In 173 test designs the innermost atoms alone moved the mean by at most about 0.25 eV.", "bulk_HSE06_and_r2SCAN_edges_seconds_on_16_CPUs": 35, "crystals": ["InTaO₄ is indexed in P2/c, with a = 4.831 Å, b = 5.777 Å, c = 5.155 Å, β = 91.3°, as DFT relaxed it. It started from the Crystallography Open Database's entry 4329321, which PET-MAD relaxed first."], "structure_relaxed_by_PET_MAD": {"cell_angstrom": [[6.984, 0.0, 0.0], [3.261, 6.789, 0.0], [0.0, 0.0, 27.89]], "elements": ["O", "O", "O", "Ta", "In", "O", "O", "In", "Ta", "O", "O", "O", "O", "O", "O", "Ta", "In", "O", "O", "In", "Ta", "O", "O", "O", "O", "O", "O", "Ta", "In", "O", "O", "In", "Ta", "O", "O", "O", "W", "W", "W", "W", "W", "W", "W", "W", "W", "W", "W", "W", "W", "W", "W", "W", "W", "W", "W", "W", "W", "W", "W", "W", "W", "W", "W", "W"], "positions_angstrom": [[9.468, 6.202, 5.5], [5.184, 6.276, 5.596], [4.299, 1.535, 5.775], [3.943, 5.149, 6.405], [2.311, 1.454, 6.328], [7.21, 1.997, 6.345], [2.502, 3.676, 6.33], [7.48, 4.12, 6.86], [5.697, 0.797, 6.675], [5.365, 4.07, 7.223], [7.652, 6.115, 7.552], [3.471, 6.26, 7.814], [2.533, 1.274, 8.457], [5.326, 1.378, 8.598], [7.678, 3.434, 8.888], [7.221, 6.75, 9.385], [5.59, 3.337, 9.397], [3.507, 3.83, 9.545], [5.812, 5.528, 9.686], [3.666, 5.987, 9.872], [2.114, 2.603, 9.837], [8.593, 5.95, 10.388], [0.697, 1.174, 10.59], [3.45, 1.304, 10.801], [5.824, 3.158, 11.532], [1.6, 3.259, 11.673], [3.906, 5.383, 12.008], [7.176, 1.853, 12.303], [8.849, 5.114, 12.81], [6.714, 5.6, 12.539], [5.788, 0.64, 12.671], [3.661, 0.946, 12.849], [5.238, 4.465, 12.891], [1.528, 1.069, 13.458], [3.95, 2.994, 13.427], [6.856, 3.101, 13.95], [12.576, 4.96, 15.737], [10.072, 5.824, 15.669], [7.584, 6.833, 15.715], [12.058, 7.746, 15.44], [9.477, 8.773, 15.656], [13.977, 9.789, 15.365], [8.134, 3.908, 15.557], [5.926, 3.405, 17.876], [10.379, 4.391, 17.874], [7.873, 5.352, 17.903], [12.32, 6.35, 17.91], [9.814, 7.308, 17.893], [14.231, 8.288, 17.861], [11.743, 9.244, 17.819], [12.621, 4.884, 20.154], [10.093, 5.853, 20.154], [7.566, 6.823, 20.154], [12.023, 7.793, 20.154], [9.495, 8.763, 20.154], [13.952, 9.732, 20.154], [8.164, 3.914, 20.154], [5.935, 3.429, 22.39], [10.392, 4.398, 22.39], [7.865, 5.368, 22.39], [12.322, 6.338, 22.39], [9.794, 7.308, 22.39], [14.251, 8.278, 22.39], [11.724, 9.248, 22.39]]}, "structure_relaxed_by_DFT": {"cell_angstrom": [[6.984, 0.0, 0.0], [3.261, 6.789, 0.0], [0.0, 0.0, 27.89]], "elements": ["O", "O", "O", "Ta", "In", "O", "O", "In", "Ta", "O", "O", "O", "O", "O", "O", "Ta", "In", "O", "O", "In", "Ta", "O", "O", "O", "O", "O", "O", "Ta", "In", "O", "O", "In", "Ta", "O", "O", "O", "W", "W", "W", "W", "W", "W", "W", "W", "W", "W", "W", "W", "W", "W", "W", "W", "W", "W", "W", "W", "W", "W", "W", "W", "W", "W", "W", "W"], "positions_angstrom": [[9.468, 6.202, 5.5], [5.184, 6.276, 5.596], [4.299, 1.535, 5.775], [3.943, 5.149, 6.405], [2.311, 1.454, 6.328], [7.21, 1.997, 6.345], [2.502, 3.676, 6.33], [7.48, 4.12, 6.86], [5.697, 0.797, 6.675], [5.365, 4.07, 7.223], [7.652, 6.115, 7.552], [3.471, 6.26, 7.814], [2.533, 1.274, 8.457], [5.326, 1.378, 8.598], [7.678, 3.434, 8.888], [7.221, 6.75, 9.385], [5.59, 3.337, 9.397], [3.507, 3.83, 9.545], [5.812, 5.528, 9.686], [3.673, 5.974, 9.893], [2.112, 2.604, 9.849], [8.595, 5.941, 10.363], [0.706, 1.165, 10.564], [3.454, 1.298, 10.794], [5.817, 3.12, 11.519], [1.592, 3.253, 11.654], [3.915, 5.369, 12.013], [7.17, 1.823, 12.288], [8.872, 5.1, 12.822], [6.737, 5.599, 12.532], [5.791, 0.61, 12.662], [3.665, 0.934, 12.872], [5.278, 4.45, 12.877], [1.538, 1.079, 13.437], [3.921, 3.0, 13.405], [6.846, 3.092, 13.899], [12.53, 4.972, 15.73], [10.017, 5.855, 15.666], [7.538, 6.844, 15.712], [12.037, 7.759, 15.445], [9.45, 8.797, 15.625], [13.96, 9.811, 15.336], [8.082, 3.962, 15.549], [5.89, 3.43, 17.844], [10.34, 4.412, 17.835], [7.835, 5.376, 17.883], [12.29, 6.37, 17.891], [9.781, 7.33, 17.856], [14.203, 8.309, 17.825], [11.705, 9.268, 17.773], [12.588, 4.901, 20.12], [10.06, 5.871, 20.12], [7.533, 6.841, 20.12], [11.99, 7.811, 20.12], [9.462, 8.78, 20.12], [13.919, 9.75, 20.12], [8.131, 3.932, 20.12], [5.903, 3.447, 22.355], [10.36, 4.416, 22.355], [7.832, 5.386, 22.355], [12.289, 6.356, 22.355], [9.761, 7.326, 22.355], [14.218, 8.296, 22.355], [11.691, 9.265, 22.355]]}, "run_times": ["search of a film's placings with PET-MAD (64 atoms): 173 s on 16 vCPUs (AMD EPYC).", "r²SCAN+rVV10 relaxation of a slab, 5 runs (28 to 64 atoms): 51 to 331 s each on 16 vCPUs (AMD EPYC, Intel Xeon).", "r²SCAN+rVV10 levels of a slab (64 atoms): 38 s on 16 vCPUs (AMD EPYC)."]}